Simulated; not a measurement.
{"formula": "K2NpBr4Cl2", "space_group": "C2/m", "property": "magnetic ordering temperature, exchange couplings and magnons", "method": {"name": "r²SCAN+U (U = 1 eV on Np) fit to collinear orders' energies, with a classical Monte Carlo", "program": "The DFT code and UppASD 6.0.2", "known_error": "Our tests had too few crystals with such spins to give its error."}, "notes": ["These values belong to the calculated collinear order, which may well not be the real one, and another order would have others.", "The couplings are from the energies of collinear orders, with the relaxed crystal held. 14 runs were made, in cells of up to 36 atoms. The k-meshes have 9 to 18 points.", "The Curie–Weiss temperature is much rougher than an ordering temperature, and can have the wrong sign where couplings compete.", "With the same couplings, quantum spins S would have mean-field and Curie–Weiss temperatures (S + 1)/S times as large as these classical ones.", "With a U the couplings and magnons may still be too strong. Classical spins order too low, which can hide that in the temperature.", "The remaining notes are on the crystal's structure and ground state.", "The ground state's moments on neptunium are the spins alone, without the orbital moments that spin–orbit coupling brings. The real moments on neptunium, and their order, may be quite different, or they may vanish.", "r²SCAN+U can choose the wrong magnetic order, or give one to a crystal that really has none."], "caution": "Some of these results are doubtful; see the notes after them.", "values": {"curie_temperature_K": null}, "structure": {"cell": {"a": 12.936, "b": 7.682, "c": 7.722, "beta": 125.97}, "sites": [["K", "4i", 0.2444, 0, 0.7432], ["Np", "2a", 0, 0, 0], ["Br", "8j", 0.0484, 0.2526, 0.2956], ["Cl", "4i", 0.2395, 0, 0.1464]], "relaxed_in": "r²SCAN+U (U = 1 eV on Np)", "starting_structure": "a calculated one from the Alexandria database"}, "ground_state": {"method": "r²SCAN+U", "program": "dft", "energy_above_hull_meV_per_atom": 16, "magnetic_order": "ferromagnetic", "kind_of_order_is_decided_in_this_method": false}, "notes_on_the_results": {"notes": ["Because of the f moments of Np, none of the figures below is given as a value.", "They are fitted to E = −Σ J e·e over pairs of unit vectors, so a positive J favours parallel spins. There are 4 couplings, out to 7.7 Å, which take in those of longer bonds. The fit misses the energies by 0.00 meV per spin, where those energies span 0.26 meV per spin. The spins are Np 3.0 μB, by the orders' net moments. Spin–orbit coupling is left out, and the functional describes the f moments of Np badly, so what follows may be far from the truth. One of the orders lies 0.26 meV per spin below the calculated order.", "The chief couplings in meV, each with the first atom's number of such neighbours: Np–Np 0.00 (4 at 7.52 Å), +0.01 (4 at 7.59 Å), −0.10 (2 at 7.68 Å), −0.03 (2 at 7.72 Å).", "All of one atom's couplings add up to: Np −0.25 meV.", "Cooled in UppASD, the model ends in a spiral or canted state, 0.26 meV per spin below this order. In that state the Np–Np pairs at 7.68 Å that are parallel in this order have a mean cosine of −0.99, and the Np–Np pairs at 7.72 Å that are parallel in this order have a mean cosine of −1.00.", "In a classical Monte Carlo (UppASD) the cooled state orders at 0.36 K, against 1.00 K in mean field. That state isn't the collinear order that was calculated. In one direction its order has next to no stiffness, since its layers or chains are hardly coupled or since couplings cancel, and a lone layer or chain of such spins never quite orders. So the Monte Carlo's figure is only an estimate: the temperature at which the order spreads across the finite sample that was simulated, or across one of its layers. Whether and where the real crystal orders would depend on its anisotropy and on quantum fluctuations, which are left out. The Curie–Weiss temperature is −0.98 K for these classical spins.", "The remaining notes are on the crystal's structure and ground state.", "The magnetic order is undecided, since the lowest states are too close to rank with confidence. The spins lie 7.5 Å or more apart and hardly couple, so they would be paramagnetic at all but the lowest temperatures.", "The gap depends on the order: in r²SCAN+U and on the same k-points, another state, with opposed spins and no net moment, has a gap that is 0.15 eV wider."]}, "run_times": {"this_property": ["r²SCAN+U single point, 8 runs (spin-polarised): from 34 s (18 atoms, 18 k-points) to 3.3 min (36 atoms, 12 k-points) on 16 vCPUs (Intel Xeon), summing to 9.6 min.", "r²SCAN+U single point, 6 runs (18 atoms, 18 k-points, spin-polarised): 56 s to 2.1 min each on 4 vCPUs (Intel Xeon), summing to 8.9 min.", "UppASD, classical Heisenberg Monte Carlo temperature scan with the model's ground state (1 spin and 6 couplings per cell, supercells of some thousands of spins): 29 s on 16 vCPUs (AMD EPYC).", "Together these used 3.3 vCPU-hours."]}}